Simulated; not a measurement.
{"formula": "Na2AgF4", "space_group": "P2_1/c", "property": "dielectric response", "method": {"name": "r²SCAN finite displacements for the vibrations and the Born charges, by forces and Berry phases, and HSE06 perturbation theory for the electronic permittivity, at 0 K, in its magnetic order", "program": "dft", "known_error": "In our tests of this method on magnetic insulators in which HSE06 gave a value, most of them with a U, the electronic permittivity was typically 5% from the measured one (12 crystals, whose mean errors reached 10%), and the static one typically 7% (15, many measured at room temperature, whose mean errors reached 21%), but no tested crystal had a moment on a 4d or 5d metal."}, "notes": ["Perturbation theory here doesn't take r²SCAN with spin, so the electronic permittivity is HSE06's, on the same structure.", "The indices and the reflectance, at normal incidence, hold well below the gap and above the vibrations, and the polarisability is by Clausius and Mossotti's relation. A single permittivity is a mean over directions, and the single index and the reflectance follow from the mean electronic permittivity. The principal indices are listed lowest first, and the birefringence is their spread.", "Tensors have x along a and y in the plane of a and b, and a Born tensor is that of the atom at its site's listed position, with a row for each direction of the field. An element's sites are numbered in the structure's order.", "The listed frequencies are harmonic, at Γ and transverse, with each degenerate set given once. Stability away from Γ wasn't calculated.", "The remaining notes are on the crystal's structure and ground state.", "r²SCAN can choose the wrong magnetic order, or give one to a crystal that really has none."], "caution": "Some of these results are doubtful; see the notes after them.", "values": {"static_permittivity": 5.43, "electronic_permittivity": 2.27, "ionic_permittivity": 3.16, "refractive_index": 1.51, "principal_refractive_indices": [1.441, 1.513, 1.567], "birefringence": 0.126, "reflectance_below_the_gap": 0.041, "electronic_polarisability_Å3_per_formula_unit": 6.74, "static_permittivity_tensor": [[5.14, 0, -0.08], [0, 5.88, 0], [-0.08, 0, 5.27]], "electronic_permittivity_tensor": [[2.17, 0, 0.16], [0, 2.29, 0], [0.16, 0, 2.37]], "born_charges_e": [{"site": "Na", "mean": 1.11, "tensor": [[1.03, -0.07, 0.05], [-0.01, 1.1, -0.15], [0.01, 0.04, 1.2]]}, {"site": "Ag", "mean": 1.83, "tensor": [[1.71, 0.21, 0.28], [0.36, 1.81, -0.17], [0.33, -0.18, 1.98]]}, {"site": "F1", "mean": -0.98, "tensor": [[-0.76, 0.03, 0.05], [0.12, -1.28, -0.29], [0.08, -0.32, -0.91]]}, {"site": "F2", "mean": -1.04, "tensor": [[-1.12, 0.01, -0.24], [0.08, -0.73, 0.22], [-0.26, 0.25, -1.28]]}], "infrared_active_frequencies_cm-1": [35, 54, 87, 114, 120, 138, 167, 182, 183, 199, 215, 223, 238, 248, 250, 286, 293, 409, 410, 424, 461], "permittivity_that_each_adds": [0.06, 0.31, 0.15, 0.05, 0.1, 0.13, 0.17, 0.0, 0.1, 0.15, 0.23, 0.26, 0.06, 0.47, 0.01, 0.09, 0.29, 0.27, 0.17, 0.05, 0.03], "other_optical_frequencies_cm-1": [100, 107, 130, 155, 155, 168, 186, 198, 217, 235, 239, 243, 281, 284, 328, 367, 429, 438], "highest_polar_longitudinal_frequency_cm-1": 496}, "structure": {"cell": {"a": 3.305, "b": 10.306, "c": 6.121, "beta": 114.6}, "sites": [["Na", "4e", 0.257, 0.1496, 0.5343], ["Ag", "2a", 0, 0, 0], ["F", "4e", 0.0243, 0.6716, 0.6857], ["F", "4e", 0.4277, 0.5607, 0.2053]], "relaxed_in": "r²SCAN", "starting_structure": "a calculated one from the Materials Project"}, "ground_state": {"method": "r²SCAN", "program": "dft", "energy_above_hull_meV_per_atom": 0, "magnetic_order": "antiferromagnetic"}, "notes_on_the_results": {"notes": ["Of the 3.16 that the ions add to the mean permittivity, 0.47 comes from the vibration at 248 cm⁻¹ (kinetic energy 51% F and 46% Na), 0.31 from that at 54 cm⁻¹ (56% Ag, 31% F and 13% Na) and 0.29 from that at 293 cm⁻¹ (61% F and 37% Na). The polar vibrations' mean frequency, weighted by what each adds and taken over inverse squares, is 130 cm⁻¹. That leaves out those under 54 cm⁻¹, which together add only 0.06.", "The lowest optical vibration's kinetic energy is 56% Ag, 27% F and 17% Na, and the highest one's 77% F and 22% Ag.", "Where the gap without exact exchange is narrow or closed, as it is here, HSE06's electronic permittivity can be far off.", "The structure's symmetry forbids piezoelectricity.", "For comparison, the crystal was relaxed again and calculated wholly in PBEsol, with a U of 5 eV on Ag. Its volume there is 1.5% larger. Its gap on the k-mesh is then 1.69 eV. That gives a mean electronic permittivity of 2.50 and a static one of 6.10, with the lowest vibration at 33 cm⁻¹. That relaxation, and any run in PBEsol with phonons or Berry phases, count in this record's times, but not in its values.", "The remaining notes are on the crystal's structure and ground state.", "Without a U, the gap in r²SCAN of a compound with moments on an open d shell can be several times too narrow."]}, "run_times": {"this_property": ["r²SCAN finite-difference Γ-point phonons with their ground state (28 atoms, 60 k-points, spin-polarised): 11 min on 16 vCPUs (Intel Xeon).", "r²SCAN single point with Berry-phase polarisation, 22 runs (28 atoms, 144 k-points, spin-polarised): 36 s to 2.4 min each on 16 vCPUs, summing to 42 min.", "HSE06 single point (28 atoms, 24 k-points, spin-polarised): 26 s on 16 vCPUs (AMD EPYC).", "HSE06 DFPT permittivity and Born charges with their ground state (28 atoms, 24 k-points, further k-points of its own for the field's response, spin-polarised): 13 min on 32 vCPUs (Intel Xeon).", "PBEsol+U single point, 2 runs (28 atoms, 32 k-points, spin-polarised): 21 s each on 4 vCPUs (AMD EPYC).", "PBEsol+U single point (28 atoms, 96 k-points, spin-polarised): 17 s on 16 vCPUs (AMD EPYC).", "PBEsol+U search for the lowest filling of the orbitals (28 atoms, 10 k-points, spin-polarised, light settings): 23 s on 4 vCPUs (AMD EPYC).", "PBEsol+U relaxation (28 atoms, 32 k-points, spin-polarised, 6 steps): 16 s on 16 vCPUs (AMD EPYC).", "PBEsol+U single point with band energies, 2 runs (28 atoms, 96 k-points, spin-polarised): 19 s (bands at 21 k-points) and 30 s (bands at 86 k-points) on 16 vCPUs (AMD EPYC).", "PBEsol+U DFPT Γ-point phonons, permittivity and Born charges with their ground state (28 atoms, 48 k-points, further k-points of its own for the field's response, spin-polarised): 7.2 min on 16 vCPUs (Intel Xeon).", "Together these used 24 vCPU-hours."]}}